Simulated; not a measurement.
{"formula": "GdYO2Br2", "space_group": "P4mm", "property": "Mössbauer parameters", "of": {"nucleus": "155Gd"}, "method": {"name": "r²SCAN+rVV10", "program": "dft", "known_error": "In our tests its isomer shifts missed 17 measured ones by 0.02 mm/s on average, of a range of 0.7."}, "notes": ["The parameters are for atoms at rest. Velocities are for the γ ray of 86.5 keV. The coupling is eQVzz, for the ground level's tabulated quadrupole moment Q of +1270 mb (Stone, IAEA, INDC(NDS)-0833, 2021).", "The isomer shift is against a source in SmPd₃, from the density at the nucleus by a straight line that is fitted to the measured shifts of 17 sites. Thirteen of those sites are in closely related silicides, and none is in an oxide. In our tests on three metals, Vzz was 0.4 to 1.6 times the measured one.", "Spin–orbit coupling is left out, which can move the gradients at and beside Gd. In our tests it moved some heavy elements' by next to nothing, and Bi's in Bi₂Se₃ by over half.", "The gradients are those of the magnetic state, whose order, uneven filling of the orbitals or slight distortion can give a site a gradient or an asymmetry that the structure's symmetry forbids.", "The remaining notes are on the crystal's structure and ground state.", "The gap in r²SCAN+rVV10 is typically 20 to 30% too narrow, by our tests.", "r²SCAN+rVV10 can choose the wrong magnetic order, or give one to a crystal that really has none."], "structure": {"cell": {"a": 3.857, "c": 8.168}, "sites": [["Gd", "1a", 0, 0, 0], ["Y", "1b", 0.5, 0.5, 0.2802], ["O", "2c", 0.5, 0, 0.1438], ["Br", "1a", 0, 0, 0.479], ["Br", "1b", 0.5, 0.5, 0.804]], "relaxed_in": "r²SCAN+rVV10", "starting_structure": "a calculated one from the Open Quantum Materials Database"}, "values": {"sites": {"Gd": {"isomer_shift_mm_per_s": 0.51, "quadrupole_coupling_mm_per_s": 6.0, "Vzz_1e21_V_per_m2": 13.6, "asymmetry": 0, "Vzz_axis": "along c"}}}, "ground_state": {"method": "r²SCAN+rVV10", "program": "dft", "energy_above_hull_meV_per_atom": 1, "magnetic_order": "antiferromagnetic"}, "notes_on_the_results": {"notes": ["No hyperfine field is given, since in our tests at Eu and Gd its contact part was 3 to 8 times the whole measured field."]}, "run_times": {"this_property": ["r²SCAN+rVV10 single point with electric field gradients (12 atoms, 150 k-points, spin-polarised): 89 s on 4 vCPUs (Intel Xeon)."]}}